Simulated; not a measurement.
{"property": "XPS core-level shifts at a defect", "host": "rhombohedral LaAlO₃", "formula": "LaAlO3", "space_group": "R-3c", "defect": "Ca on a site of La", "symbol": "Ca_La(-1)", "charge": -1, "series": ["Core-level shifts of the host's atoms around a guest on a site of La in rhombohedral LaAlO₃"], "method": "Every value is calculated by DFT, and not measured, in the plane-wave PAW program VASP 6.6.1. The cell has 160 sites, on a lattice from r²SCAN in our DFT code, with one mean-value k-point, a cutoff of 410 eV and the PAW files Al_GW, Ca_sv, La and O. The start is the lowest state of this charge in an earlier search of many sites, shapes and spins, in r²SCAN and HSE06. Its relaxation is in the meta-GGA r²SCAN, as a closed shell. That state's bonds, charges and core levels are used to choose at most three atoms, within 5.5 Å of the defect. On that structure, r²SCAN, the screened hybrid HSE06 and the GGA PBEsol give each one's binding energy as the difference of two total energies (ΔSCF), without and with a whole core hole. Its electron leaves the cell, the valence electrons relax, and the atoms and the other core electrons are held. The hole has no spin, and there is no spin–orbit coupling. Such an energy holds a constant of the PAW file, so only its shift is given, from a reference in the same supercell. Our own code aligns each cell with the perfect one by its far atoms' core levels, and takes out the potential of a charged defect's images, as Kumagai and Oba's point charges (Phys. Rev. B 89, 195205) in the crystal's calculated static permittivity. Bader charges are from critic2, with the smooth valence density summed in the whole density's basins, so they can differ from all-electron ones. The warm-ups start from neutral atoms' density, which in a charged cell draws a harmless warning from VASP's mixer (BRMIX).", "definitions": "A positive shift is to a higher binding energy. It's that between two peaks of one sample, with one Fermi level, in the limit of few defects. A defect that moves the Fermi level also moves all the peaks together, which isn't counted. A charged defect's own potential is counted, with no screening by free carriers or by a nearby defect of the other sign. The initial-state part is from the Kohn–Sham core level in the ground state, and the screening part is the rest, which is negative where the electrons screen the hole better than at the reference. The final state is the one that an SCF with a closed shell reached, and there are no satellites, widths or intensities. Few atoms lie beside a dilute defect, so a shift doesn't show that its peak could be seen. A small v is a vacancy.", "lab_check": "This method missed its lab check, whose mark was a mean miss of 25%. On 36 shifts of a host's atom with one or two known bonds changed, r²SCAN's mean miss was 0.63 eV, or 56% of the measured shifts' mean size (59% in HSE06 and 52% in PBEsol). Of the 34 that were measured at 0.3 eV or more, it gave 33 the right sign and 1 almost no shift, but it gave the smaller shift of Si–H in silicon the wrong sign. All are lines of O, C, Si, Ge or As, so no metal's line was checked, and none was measured at a lone defect in a bulk crystal. They are of the same bond at a surface, at an interface or in a film, where its strain, screening and charge differ. Our shift was too large in 13 of the 14 where our defect was charged (mostly O–H), and too small in 15 of the 22 where it was neutral. On 6 shifts between two forms of a guest, mostly in heavily doped or implanted samples, r²SCAN's mean miss was 2.55 eV (89%), with every sign right. Most of that miss is from two shifts in SiO₂ between forms of opposite charge, which it made about 2.5 times too large.", "known_error": "In our tests in r²SCAN, a cell about twice as large moved 35 shifts at 16 charged defects by a mean 0.02 eV (1.5% of their mean size) and at most 0.08, and 12 shifts at 6 neutral ones by a mean 0.04 eV (6%) and at most 0.15, at a deep defect in silicon. A cutoff of 600 eV with harder PAW files for the light elements moved 20 shifts by a mean 0.01 eV (0.7%). Like atoms' core levels in the perfect cells differ by up to 0.04 eV, and mostly by under 0.01, so a shift of under 0.1 eV means little. Searching 61 defects again, with three times the random moves, found a lower state at 7 of their 183 stable charges (4%).", "notes": ["A list of an atom's neighbours stops at twelve or fourteen, and may skip mere contacts, so more atoms can lie within its range of lengths.", "Ca's own line isn't given, as this defect is the reference for Ca's other forms in this crystal.", "In our tests on a few gas molecules, the frozen core of this PAW file for Al put two Al 2p shifts a mean 0.15 eV (12%) off all-electron ΔSCF's in PySCF."], "lines": [{"line": "O 1s", "atom": "O2", "which": "the O whose bonds the defect changes most, or one of several such, which is on or near a site of its own, 2.5 Å from the nearest part of the defect", "neighbours_in_r²SCAN": "2 Al at 1.89 Å, 1 Ca at 2.50 Å and 3 La at 2.65 to 2.86 Å", "Bader_charge_in_r²SCAN_e": -1.58, "against": "the line of O in the perfect crystal", "shift_eV": {"r²SCAN": -0.21, "HSE06": -0.23, "PBEsol": -0.21}, "agreement_between_methods": "The three methods agree on the sign. They span 0.02 eV, or 9% of their mean size.", "parts_in_r²SCAN_eV": {"initial_state": -0.3, "screening": 0.09}, "alignment_and_images_included_in_r²SCAN_eV": -0.24, "reference_sites_in_r²SCAN": [{"neighbours": "2 Al at 1.90 Å and 4 La at 2.52 to 2.85 Å", "Bader_charge_e": -1.55}]}, {"line": "Al 2p", "atom": "Al17", "which": "of the Al at and around the defect, the one with the largest initial-state shift, which is on or near a site of its own, 3.3 Å from the nearest part of the defect", "neighbours_in_r²SCAN": "6 O at 1.89 to 1.92 Å", "Bader_charge_in_r²SCAN_e": 2.52, "against": "the line of Al in the perfect crystal", "shift_eV": {"r²SCAN": -0.13, "HSE06": -0.13, "PBEsol": -0.12}, "agreement_between_methods": "The three methods agree on the sign. They span 0.01 eV, or 8% of their mean size.", "parts_in_r²SCAN_eV": {"initial_state": -0.14, "screening": 0.01}, "alignment_and_images_included_in_r²SCAN_eV": -0.24, "reference_sites_in_r²SCAN": [{"neighbours": "6 O at 1.90 Å", "Bader_charge_e": 2.52}]}], "structure_in_r²SCAN": {"shape": "One Ca lies on a 12-fold site of La, with 12 O at 2.50 to 2.88 Å.", "largest_force_eV_per_Å": 0.03, "triplet_above_the_closed_shell_at_this_structure_and_k_point_eV": 4.61, "nearest_and_most_shifted_atoms": {"columns": "atom, x, y and z (Å from the defect's middle), Bader charge (e), and initial-state shift (eV; Al 2p and O 1s) from its own site in the perfect crystal, or for one of the defect's own atoms from its reference", "rows": ["Ca1 0.000 0.000 0.000 +1.62 –", "O2 -1.250 2.166 -0.003 -1.58 -0.30", "O3 2.507 -0.002 0.007 -1.58 -0.29", "O4 -1.252 -2.173 -0.005 -1.58 -0.29", "O5 0.168 -1.552 2.194 -1.57 -0.22", "O6 1.267 -0.919 -2.198 -1.57 -0.22", "O7 -1.436 -0.626 -2.200 -1.57 -0.22", "O8 1.268 0.935 2.206 -1.57 -0.22", "O9 -1.438 0.643 2.209 -1.57 -0.21", "O10 0.169 1.571 -2.212 -1.57 -0.22", "O11 -2.879 -0.003 0.008 -1.56 -0.18", "O12 1.443 2.494 -0.005 -1.56 -0.19", "O13 1.442 -2.497 -0.002 -1.56 -0.18", "Al14 0.001 0.003 -3.256 +2.52 -0.13", "Al15 0.001 0.003 3.256 +2.52 -0.12", "Al16 -0.001 -3.072 1.084 +2.52 -0.14", "Al17 -0.002 3.077 -1.083 +2.52 -0.14"]}, "primitive_cell_Å": ["-2.6844 1.5498 4.3704", "-2.6844 -1.5498 -4.3704", "0.0000 -3.0997 4.3704"], "supercell_matrix": [[-1, 1, -1], [-1, 1, 3], [3, 1, -1]], "nearest_image_Å": 13.1}, "run_times": ["r²SCAN relaxation in VASP, with core levels and a triplet's single point (160 atoms): 1,234 s on 16 vCPUs (AMD EPYC).", "r²SCAN relaxation of the perfect cell in VASP, with core levels (160 atoms): 335 s on 16 vCPUs (Intel Xeon).", "r²SCAN single point in VASP, and its Bader charges in critic2, 2 runs (160 atoms): 338 to 356 s each on 16 vCPUs (AMD EPYC, Intel Xeon).", "r²SCAN single points without a core hole and with each, in VASP, from a semilocal warm-up, 3 runs (160 atoms): 584 to 1,219 s each on 16 vCPUs (AMD EPYC, Intel Xeon).", "HSE06 single point without a core hole, in VASP, from a semilocal warm-up, 2 runs (160 atoms): 1,939 to 2,107 s each on 16 vCPUs (AMD EPYC).", "HSE06 single point with a core hole, in VASP, from a semilocal warm-up, 4 runs (160 atoms): 1,308 to 2,111 s each on 16 vCPUs (AMD EPYC, Intel Xeon).", "PBEsol single points without a core hole and with each, in VASP, from a semilocal warm-up, 3 runs (160 atoms): 439 to 691 s each on 16 vCPUs (AMD EPYC).", "PBEsol single point without a core hole, in VASP, from a semilocal warm-up (160 atoms): 353 s on 16 vCPUs (AMD EPYC)."]}